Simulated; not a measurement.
{"formula": "Ba6Y3Cu6Co3O22", "space_group": "P2/m", "property": "relaxed structure and formation energy", "method": {"name": "r²SCAN+U (U = 2.3 eV on Co)", "program": "dft", "known_error": "On oxides and halides with a U in our tests, it missed measured formation enthalpies by 0.03 eV per atom and volumes by 1% on average. Its competing phases and elements may have used any of our builds. Put on one zero, their energies agreed within 0.13 meV per atom in nine of ten, but about one magnetic run in fifty ended in another state."}, "notes": ["The hull is built from a list of measured and predicted phases of these elements, in the same method. Most of those were relaxed by a learned potential and then loosely by DFT, which in a few left the potential's cell as it was.", "The energies of the metals with a U, and of O₂, F₂ and Cl₂, each have a shift that is fitted to measured formation enthalpies.", "The states at the Fermi level are averaged over about 0.1 eV.", "A label such as Ba1 counts that element's sites, in the structure's order.", "r²SCAN binds monovalent Cu in oxides too weakly against divalent Cu and the metal, by about 0.1 eV for each Cu atom in our test against measurement. So it makes Cu₂O unstable against CuO and Cu, though the real one is stable.", "r²SCAN+U can choose the wrong magnetic order, or give one to a crystal that really has none."], "caution": "Some of these results are doubtful; see the notes after them.", "values": {"formation_energy_eV_per_atom": -2.163, "energy_above_hull_meV_per_atom": 27, "band_gap_eV": 0.0, "states_at_fermi_level_per_eV_per_atom": 0.1, "unenhanced_sommerfeld_coefficient_mJ_per_K2_per_mol_of_atoms": 0.23, "density_g_per_cm3": 6.36, "volume_Å3_per_atom": 13.07, "magnetic_order": "ferrimagnetic", "kind_of_order_is_decided_in_this_method": false, "net_moment_μB_per_formula_unit": 8.39, "dimensions_of_bonding": 3, "is_polar": false, "nearest_neighbours_Å": {"Co–O": 1.81, "Cu–O": 1.92, "Y–O": 2.36, "Ba–O": 2.67}, "neighbours": {"Ba1 and Ba2": "11 O at 2.79 to 3.07 Å", "Ba3": "10 O at 2.67 to 2.99 Å", "Y1 and Y2": "8 O at 2.36 to 2.43 Å [YO₈ cube]", "Cu1": "5 O at 1.96 to 2.23 Å [CuO₅ square pyramid]", "Cu2 and Cu3": "5 O (4 at 1.92 to 1.96 and 1 at 2.37 to 2.42 Å) [CuO₅ square pyramid]", "Co1": "4 O (2 at 1.81 and 2 at 1.85 Å) [CoO₄ square]", "Co2": "5 O at 1.81 to 1.95 Å [CoO₅ square pyramid]", "O1, O2, O4, O5, O9 and O10": "2 Cu at 1.92 to 2.00 Å (160 to 169° apart), 2 Y at 2.36 to 2.43 Å and 2 Ba at 2.95 to 3.07 Å", "O3 and O7": "2 Co at 1.81 to 1.95 Å (164 to 180° apart) and 4 Ba at 2.81 to 2.91 Å", "O6, O8 and O11": "1 Co at 1.81 to 1.85 Å, 1 Cu at 2.23 to 2.42 Å and 4 Ba at 2.67 to 2.81 Å"}, "shortest_distances_of_other_pairs_Å": {"Y–Cu": 3.18, "Cu–Cu": 3.28, "Ba–Co": 3.34, "Ba–Cu": 3.4, "Ba–Y": 3.68, "Co–Co": 3.74, "Ba–Ba": 3.82, "Y–Y": 3.86}, "lowest_mixture_of_other_formulas": [{"formula": "Ba2YCu4O8", "space_group": "Cmmm", "share_of_atoms": 0.357, "formation_energy_eV_per_atom": -1.978, "structure_is_from": "the Materials Project"}, {"formula": "Ba6Y2Co4O15", "space_group": "P2/c", "share_of_atoms": 0.296, "formation_energy_eV_per_atom": -2.565, "structure_is_from": "the Materials Project"}, {"formula": "Ba2Cu3O6", "space_group": "P2/m", "share_of_atoms": 0.201, "formation_energy_eV_per_atom": -1.689, "structure_is_from": "Alexandria"}, {"formula": "Y2O3", "space_group": "Ia-3", "share_of_atoms": 0.073, "formation_energy_eV_per_atom": -3.96, "structure_is_from": "the Materials Project"}, {"formula": "Co3O4", "space_group": "Fd-3m", "share_of_atoms": 0.073, "formation_energy_eV_per_atom": -1.309, "structure_is_from": "the Materials Project"}], "energy_above_that_mixture_meV_per_atom": 27}, "structure": {"cell": {"a": 11.666, "b": 3.856, "c": 12.252, "beta": 108.5}, "sites": [["Ba", "2m", 0.1115, 0, 0.3191], ["Ba", "2m", 0.2312, 0, 0.6806], ["Ba", "2m", 0.4381, 0, 0.3157], ["Y", "1a", 0, 0, 0], ["Y", "2m", 0.3316, 0, 0.9969], ["Cu", "2n", 0.1166, 0.5, 0.8512], ["Cu", "2n", 0.2138, 0.5, 0.1389], ["Cu", "2n", 0.4543, 0.5, 0.8587], ["Co", "1f", 0, 0.5, 0.5], ["Co", "2n", 0.3207, 0.5, 0.5008], ["O", "2m", 0.1264, 0, 0.8809], ["O", "2m", 0.2078, 0, 0.1232], ["O", "2m", 0.3442, 0, 0.5007], ["O", "2m", 0.4603, 0, 0.879], ["O", "2n", 0.0444, 0.5, 0.1236], ["O", "2n", 0.0524, 0.5, 0.6593], ["O", "2n", 0.1555, 0.5, 0.5006], ["O", "2n", 0.293, 0.5, 0.3468], ["O", "2n", 0.2928, 0.5, 0.8729], ["O", "2n", 0.3715, 0.5, 0.1189], ["O", "2n", 0.396, 0.5, 0.6553]], "relaxed_in": "r²SCAN+U (U = 2.3 eV on Co)", "before_relaxation": {"source": "a calculated one from the Materials Project", "space_group": "P-1", "cell": {"a": 3.895, "b": 11.792, "c": 12.39, "alpha": 71.54, "beta": 89.94, "gamma": 89.96}, "sites": [["Ba", "2i", 0.0004, 0.439, 0.6828], ["Ba", "2i", 0.0048, 0.1098, 0.6815], ["Ba", "2i", 0.0045, 0.231, 0.3185], ["Y", "1a", 0, 0, 0], ["Y", "2i", 0.0004, 0.332, 0.0012], ["Cu", "2i", 0.4992, 0.546, 0.8595], ["Cu", "2i", 0.4991, 0.786, 0.1407], ["Cu", "2i", 0.4998, 0.8824, 0.8533], ["Co", "1f", 0.5, 0, 0.5], ["Co", "2i", 0.492, 0.6821, 0.5], ["O", "2i", 0.0001, 0.1264, 0.1201], ["O", "2i", 0.0008, 0.2064, 0.8791], ["O", "2i", 0.0006, 0.4593, 0.1206], ["O", "2i", 0.0074, 0.3457, 0.5], ["O", "2i", 0.4718, 0.8453, 0.4993], ["O", "2i", 0.496, 0.7082, 0.3473], ["O", "2i", 0.4969, 0.6067, 0.6526], ["O", "2i", 0.4989, 0.7064, 0.8764], ["O", "2i", 0.4993, 0.947, 0.6576], ["O", "2i", 0.4991, 0.9579, 0.1223], ["O", "2i", 0.4997, 0.6266, 0.1199]]}}, "notes_on_the_results": {"notes": ["DFT reaches this structure both by itself and after a learned potential has taken the relaxation's first steps. No distortion of lower symmetry was looked for, except any that an order of spins or orbitals brings, so the crystal may be unstable against one.", "The crystal's relaxation began in space group P-1 with 40 atoms in the primitive cell, and ended within 0.03 Å of the higher symmetry of space group P2/m.", "Through their 11 O, Ba1 and Ba2 each share faces with 5 Ba, 1 Y, 4 Cu and 2 Co, edges with 2 Co, and corners with 7 Ba and 4 Y. Through its 10 O, Ba3 shares faces with 4 Ba, 1 Y and 4 Cu, edges with 1 Ba and 4 Co, and corners with 6 Ba and 4 Y. Through its 8 O, each Y shares faces with 2 Ba, edges with 4 Y and 8 Cu, and corners with 8 Ba. Through its 5 O, each Cu shares faces with 4 Ba, edges with 4 Y, and corners with 4 Cu (Cu–O–Cu 160 to 169°) and 1 Co. Through its 4 O, Co1 shares edges with 8 Ba, and corners with 2 Cu and 2 Co (Co–O–Co 180°). Through its 5 O, Co2 shares faces with 4 Ba, edges with 4 Ba, and corners with 2 Cu and 3 Co (Co–O–Co 164 to 180°).", "The formation energy is relative to bcc Ba, hcp Y (ferromagnetic in r²SCAN, unlike the real metal; the moments lower that metal by about 40 meV per Y atom), fcc Cu, Co's fitted energy and O₂'s fitted energy.", "No other structure of this formula was found to lie lower.", "The magnetic order is undecided, since the lowest states are too close to rank with confidence.", "Occupations of the d shells' natural orbitals, out of 1 for each spin, with U = 2.3 eV on Co: Co1, majority 1.00 × 3, 0.95, 0.62 and minority 0.97, 0.94, 0.34, 0.18, 0.17; Co2, majority 1.00 × 2, 0.99, 0.98, 0.82 and minority 0.99, 0.44, 0.35, 0.23, 0.21.", "The electrons with a U may settle in several states, and this is the lowest that a search found in this cell.", "The crystal comes out as a metal with its U, which suits insulators: a U favours moments, and an order of charges or orbitals that would open a gap can be missed."]}, "run_times": {"relaxation_and_ground_state": ["The learned potential PET-OMat, first guess at the structure, which DFT may not use (40 atoms): 30 s on 4 vCPUs (AMD EPYC).", "r²SCAN+U single point, 66 runs: from 10 s (40 atoms, 12 k-points, spin-polarised, light settings) to 13 min (80 atoms, 40 k-points, spin-polarised, light settings) on 16 vCPUs, summing to 3.9 h.", "r²SCAN+U search for the lowest filling of the orbitals, 4 runs (40 atoms, spin-polarised, light settings): from 11 min (4 k-points) to 46 min (6 k-points) on 4 vCPUs (Intel Xeon), summing to 99 min.", "r²SCAN+U relaxation, 13 runs: from 70 s (40 atoms, 32 k-points, spin-polarised, 3 steps) to 90 min (80 atoms, 48 k-points, spin-polarised, 12 steps) on 16 vCPUs, summing to 4.5 h.", "r²SCAN+U relaxation (80 atoms, 96 k-points, spin-polarised, 3 steps): 34 min on 32 vCPUs (Intel Xeon).", "r²SCAN+U single point, with its SCF unconverged, 10 runs (spin-polarised, light settings): from 7.9 min (40 atoms, 72 k-points) to 40 min (80 atoms, 36 k-points) on 16 vCPUs, summing to 2.9 h.", "r²SCAN+U single point, 10 runs (spin-polarised, light settings): from 10 min (40 atoms, 72 k-points) to 56 min (80 atoms, 36 k-points) on 32 vCPUs (Intel Xeon), summing to 3.9 h.", "r²SCAN+U single point, 2 runs (spin-polarised, light settings): 4.2 min (80 atoms, 36 k-points) and 4.9 min (40 atoms, 72 k-points) on 16 vCPUs.", "r²SCAN+U single point with band energies (40 atoms, 192 k-points, bands at 259 k-points, spin-polarised): 4.5 min on 16 vCPUs (AMD EPYC).", "Together these used 335 vCPU-hours."]}}